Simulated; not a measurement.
{"formula": "Na2Si2O5", "space_group": "P2_1/c", "property": "elastic stiffness", "method": {"name": "r²SCAN, from the stresses under strains of about 1% with the atoms relaxed, at 0 K", "program": "dft", "known_error": "In our tests of r²SCAN on semiconductors and insulators without moments, the bulk modulus was typically 6% from the measured one (167 crystals), and the shear modulus 4%, mostly too high (57)."}, "notes": ["The constants are the independent ones, in Voigt's notation, with x along a and y in the plane of a and b.", "The first three moduli are a polycrystal's, as Hill's means of Reuss's and Voigt's bounds, and they give the sound speeds and the Debye temperature. The hydrostatic bulk modulus is a single crystal's, in the limit of zero pressure. The minimum conductivity is Cahill's estimate of what vibrations alone would carry in the same solid fully disordered, at high temperature, and isn't the crystal's.", "An elastically stable crystal can still have unstable vibrations.", "The remaining notes are on the crystal's structure and ground state.", "The gap in r²SCAN is typically 20 to 30% too narrow, by our tests."], "values": {"bulk_modulus_GPa": 49.3, "shear_modulus_GPa": 36.5, "young_modulus_GPa": 87.9, "poisson_ratio": 0.2, "elastically_stable": true, "elastic_constants_GPa": {"C11": 123, "C12": 18.9, "C13": 29.3, "C22": 99.4, "C23": 22.3, "C33": 85.3, "C44": 31.7, "C55": 29.0, "C66": 50.2, "C15": 11.5, "C25": -1.4, "C35": -0.3, "C46": -7.3}, "density_g_per_cm3": 2.6, "hydrostatic_bulk_modulus_GPa": 48.8, "bulk_modulus_bounds_GPa": [48.8, 49.9], "shear_modulus_bounds_GPa": [35.0, 38.0], "universal_anisotropy_index": 0.45, "bulk_over_shear_modulus": 1.35, "young_moduli_along_x_y_z_GPa": [107, 92.2, 74.8], "linear_compressibilities_along_x_y_z_per_TPa": [5.24, 7.24, 8.02], "longitudinal_sound_speed_km_per_s": 6.15, "transverse_sound_speed_km_per_s": 3.75, "mean_sound_speed_km_per_s": 4.14, "debye_temperature_K": 525, "minimum_lattice_thermal_conductivity_W_per_m_K": 1.4}, "measured": ["Measured on Na2Si2O5 (amorphous): Young's modulus 60.3 GPa.", "Measured: density 2.48 g/cm³ (natrosilite (β), measured specific gravity).", "Measured: density 2.567 g/cm³ (β, X-ray density, X-ray diffraction).", "Measured on Na2Si2O5 (amorphous): shear modulus 22.9 GPa."], "structure": {"cell": {"a": 8.109, "b": 4.835, "c": 12.255, "beta": 104.01}, "sites": [["Na", "4e", 0.1204, 0.2467, 0.0565], ["Na", "4e", 0.363, 0.7246, 0.5275], ["Si", "4e", 0.0975, 0.7031, 0.2232], ["Si", "4e", 0.4728, 0.6817, 0.8183], ["O", "4e", 0.0485, 0.1252, 0.7326], ["O", "4e", 0.1103, 0.7323, 0.5986], ["O", "4e", 0.2743, 0.7457, 0.8202], ["O", "4e", 0.4055, 0.244, 0.5629], ["O", "4e", 0.4837, 0.1469, 0.2865]], "relaxed_in": "r²SCAN", "starting_structure": "a measured one from the Crystallography Open Database"}, "ground_state": {"method": "r²SCAN", "program": "dft", "energy_above_hull_meV_per_atom": 0, "magnetic_order": "none"}, "run_times": {"this_property": ["r²SCAN relaxation in a fixed cell for the elastic constants, 9 runs (36 atoms, 36 k-points): from 13 s (2 steps) to 26 s (5 steps) on 16 vCPUs, summing to 3.1 min."]}}